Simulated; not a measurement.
{"formula": "AgIrO4", "space_group": "P-1", "property": "Bader charges", "method": {"name": "r²SCAN, with Bader's analysis of the density", "program": "our DFT code", "known_error": "In our tests on over 100 crystals, our DFT code's and VASP's mean charges of an element differed by 0.01 e in the median, and by about 0.3 e at most, in perchlorates, where our DFT code's match a calculation with all the electrons."}, "notes": ["Sites are numbered by element in the order of the structure's list, and are given only where an element's atoms differ by 0.05 e or more.", "A Bader charge is not an oxidation state: in a salt it's usually smaller, and in an alloy it also counts how the atoms share the space.", "Our own script averages the atoms' charges, and gives any maximum of the density on a bond between two like atoms of a non-metal or metalloid to those atoms.", "Electrons between the atoms, as in an electride, count as an atom's unless the density has a maximum there.", "The values leave out spin–orbit coupling.", "The remaining notes are on the crystal's structure and ground state.", "Without a U, r²SCAN can turn an insulating oxide or halide with moments into a metal.", "r²SCAN can give a metal moments that are too large, or that the real one lacks, and can choose the wrong order."], "caution": "The crystal's structure or ground state is in some doubt; see the notes after the results.", "values": {"mean_charges_e": {"Ag": 0.95, "Ir": 2.1, "O": -0.76}, "charges_of_unlike_sites_e": {"O1": -0.91, "O2": -0.79, "O3": -0.91, "O4": -0.44}, "mean_basin_volumes_Å3": {"Ag": 17.0, "Ir": 11.3, "O": 11.7}}, "structure": {"cell": {"a": 5.126, "b": 5.299, "c": 6.245, "alpha": 67.43, "beta": 74.26, "gamma": 86.25}, "sites": [["Ag", "2i", 0.1548, 0.3569, 0.3083], ["Ir", "2i", 0.2901, 0.0808, 0.8493], ["O", "2i", 0.0153, 0.1464, 0.1131], ["O", "2i", 0.2173, 0.4013, 0.6301], ["O", "2i", 0.4151, 0.7649, 0.0827], ["O", "2i", 0.439, 0.9895, 0.4154]], "relaxed_in": "r²SCAN", "starting_structure": "a calculated one from the Alexandria database"}, "ground_state": {"method": "r²SCAN", "program": "our DFT code", "energy_above_hull_meV_per_atom": 93, "magnetic_order": "antiferromagnetic", "kind_of_order_is_decided_in_this_method": false}, "notes_on_the_results": {"notes": ["The remaining notes are on the crystal's structure and ground state.", "The magnetic order is undecided, since the lowest states are too close to rank with confidence.", "Spin–orbit coupling takes the ground state's largest spin moment from 0.29 to 0.20 μB."]}, "run_times": {"this_property": ["Our DFT code, r²SCAN single point with Bader charges (24 atoms, 336 k-points, spin-polarised): 2.9 min on 16 vCPUs (AMD EPYC)."]}}